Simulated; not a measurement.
{"formula": "Ir", "space_group": "Fm-3m", "property": "relaxed structure and ground state", "method": {"name": "r²SCANh", "program": "dft", "in_general": "The crystal is relaxed with density functional theory in a plane-wave PAW code, using r²SCANh, a hybrid of r²SCAN with a tenth of exact exchange, with spin. DFT starts from a learned potential's guess (PET-MAD or PET-OMat) where that lies near the starting structure, and from the starting structure too where the guess goes far. A few collinear magnetic orders are tried wherever a moment survives, and the relaxation keeps the starting symmetry unless such an order lowers it. All this is at 0 K, for perfectly ordered crystals, without zero-point energy, spin–orbit coupling, a Hubbard U or long-range dispersion forces. Here r²SCAN relaxes each crystal first and searches its magnetic orders. r²SCANh then relaxes it again on a coarser k-mesh, and its energy is corrected to the usual mesh by the change that r²SCAN shows between the two. That leaves an error of about 2 meV per atom in an insulator, and up to 20 in a metal. Where both functionals give a crystal no moments and a gap of over 0.15 eV, and r²SCAN shows that the coarser mesh displaces its structure, that is corrected in the same way."}, "notes": ["r²SCANh began from r²SCAN's result, and ran on a coarser k-mesh. Its energy is corrected to the usual mesh by the change that r²SCAN shows between the two, which in a metal leaves it uncertain by 5 to 20 meV per atom."], "structure": {"cell": {"a": 3.831}, "sites": [["Ir", "4a", 0, 0, 0]], "relaxed_in": "r²SCANh", "starting_structure": "a measured one from the Crystallography Open Database", "before_relaxation": {"space_group": "Fm-3m", "cell": {"a": 3.839}, "sites": [["Ir", "4a", 0, 0, 0]]}}, "values": {"volume_Å3_per_atom": 14.05, "density_g_per_cm3": 22.71, "formation_energy_eV_per_atom": 0.0, "band_gap_eV": 0.0, "magnetic_order": "none"}, "measured": ["Measured at an unlisted temperature: a = 3.839 Å (Wyckoff, Crystal Structures, volume 1, 1963; COD 9008470). The relaxed volume is 0.6% smaller."], "notes_on_the_results": {"notes": ["Relaxed Ir: space group Fm-3m, 1 atom in the primitive cell, 14.05 Å³ per atom, 22.71 g/cm³", "Neighbours: Ir has 12 Ir at 2.71 Å [cuboctahedron].", "Formation energy: 0.000 eV per atom, from fcc Ir (space group Fm-3m).", "Magnetism: no moments. No lower state with moments came from a search in r²SCAN, or from a start with high spins in r²SCANh.", "r²SCAN had relaxed the crystal to 14.20 Å³ per atom.", "Band gap (r²SCANh): none, so it is a metal."]}, "run_times": {"this_calculation": ["r²SCAN single point, 7 runs: from 1 s (1 atom, 16×16×16 k-mesh, light settings) to 9 s (2 atoms, 2,048 k-points, spin-polarised, light settings) on 4 vCPUs (AMD EPYC), summing to 23 s.", "r²SCAN relaxation, 2 runs (1 atom): 4 s (18×18×18 k-mesh, 5 steps) and 6 s (24×24×24 k-mesh, 4 steps) on 4 vCPUs (AMD EPYC).", "r²SCANh single point, 3 runs (1 atom, 14×14×14 k-mesh): from 22 s to 85 s (spin-polarised) on 16 vCPUs, summing to 2.4 min.", "r²SCANh relaxation (1 atom, 14×14×14 k-mesh, 5 steps): 55 s on 16 vCPUs (Intel Xeon).", "Together these used 55 vCPU-minutes."]}}